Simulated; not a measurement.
{"formula": "Rb4Br3F", "space_group": "P2/c", "property": "spin–orbit splittings at the band edges", "method": {"name": "r²SCAN with spin–orbit coupling", "program": "dft", "known_error": "In our tests on 11 semiconductors with no atom heavier than tellurium, r²SCAN's split-off energies were typically 5% under the measured ones (in Carrier and Wei, arXiv:cond-mat/0403409), while its gaps are usually too narrow, and its spin splittings have had only one test against measurement (Sakano et al., arXiv:1205.3005)."}, "notes": ["The bands, and so the gap, were made self-consistent with spin–orbit coupling, with no atom moved.", "The crystal has an inversion, which with time reversal keeps every level twofold, so no band's spins are split.", "The remaining notes are on the crystal's structure and ground state.", "The gap of a halide in r²SCAN+rVV10 is typically 25 to 35% too narrow, by our tests."], "caution": "Some of these results are doubtful; see the notes after them.", "values": {"r²SCAN_gap_without_the_coupling_eV": 4.78, "r²SCAN_gap_with_the_coupling_eV": 4.65, "valence_top_at": "Γ", "conduction_bottom_at": "Γ", "valence_spin_splitting_meV": 0, "valence_spin_splitting_coefficient_α_eV_Å": 0, "conduction_spin_splitting_meV": 0, "conduction_spin_splitting_coefficient_α_eV_Å": 0}, "structure": {"cell": {"a": 8.089, "b": 9.334, "c": 7.951, "beta": 109.77}, "sites": [["Rb", "4g", 0.2655, 0.1481, 0.023], ["Rb", "4g", 0.2911, 0.3937, 0.4912], ["Br", "2e", 0, 0.1259, 0.25], ["Br", "2e", 0, 0.6207, 0.25], ["Br", "2f", 0.5, 0.8734, 0.25], ["F", "2f", 0.5, 0.3899, 0.25]], "relaxed_in": "r²SCAN+rVV10", "starting_structure": "a calculated one from the Alexandria database"}, "ground_state": {"method": "r²SCAN+rVV10", "program": "dft", "energy_above_hull_meV_per_atom": 60, "magnetic_order": "none"}, "notes_on_the_results": {"notes": ["Without the coupling, the valence edge at Γ has three levels within 160 meV. With it, the second pair of levels there lies 107 meV lower than the first, and the third 236 meV lower. The closest fit to one threefold level has a split-off energy of 144 meV. That doesn't count as a value, since without the coupling another level lies only 86 meV beyond them, and may be among those pairs.", "Without the coupling, the conduction edge isn't a threefold level that lies clear of the other bands, so it gets no split-off energy."]}, "run_times": {"this_property": ["r²SCAN single point (16 atoms, 16 k-points): 16 s on 4 vCPUs (Intel Xeon).", "r²SCAN single point (16 atoms, 72 k-points): 10 s on 16 vCPUs (Intel Xeon).", "r²SCAN single point with band energies (16 atoms, 16 k-points, bands at 70 k-points): 15 s on 16 vCPUs (Intel Xeon).", "r²SCAN single point with band energies (16 atoms, 16 k-points, bands at 5 k-points): 16 s on 4 vCPUs (Intel Xeon).", "r²SCAN+SOC single point with band energies (16 atoms, 16 k-points, with a search for the band edges over many further k-points): 22 s on 16 vCPUs (Intel Xeon).", "Together these used 15 vCPU-minutes."]}}